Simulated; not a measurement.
{"series": "Knocking O off Ru(0001), with a quarter layer of O in hcp hollows (2×2), from atom 64", "what_changes": "the kick's angle from the normal, at one azimuth", "about": "These values are gathered from the members' own records, and the series may have further members that aren't given here. A pair of members is compared in the methods that have both. The methods disagree on it if two put it in opposite orders, each by more than any stated margin, and it's otherwise too close to tell if one is within that margin. Signs are counted likewise. A percentage is null where the mean size is within the margin. Agreement between methods doesn't show that they're right.", "quantities": [{"quantity": "the least kick that takes it off, in eV", "methods_and_checks": ["Molecular dynamics in r²SCAN in VASP, on few k-points, with each threshold found to within 3%. Where surfaces are compared, each has one site, chosen for its few bonds to the host, and beside a foreign atom if any is. It needn't be the easiest site. A group's atoms all get the same velocity, and the threshold for a recoil of just one of them could be quite different. A sample was searched again in other functionals. Three thresholds in r²SCAN were checked against electron-beam damage. A threshold's largest part is the energy to free an atom, which was checked by 24 elements' cohesive energies, without zero-point or spin–orbit terms. In r²SCAN those are a mean of 0.36 eV (6%) off, and the differences between elements 0.51 eV (25%), of which 94% have the right sign. The three thresholds meet the marks that were set beforehand, but those differences miss theirs, of 20%, so a comparison between elemental solids is rough."], "members": [{"member": "0°", "r²SCAN": 6.13}, {"member": "25°", "note": "After a weaker kick it comes back while moving fast sideways, and might then bounce off.", "r²SCAN": 7.42}, {"member": "50°", "note": "After a weaker kick it comes back while moving fast sideways, and might then bounce off. Its own record lists doubts.", "r²SCAN": 12.9, "PBEsol": 14.5, "RPBE": 11.7}]}, {"quantity": "the frozen removal energy, in eV", "methods_and_checks": ["In VASP, on few k-points. The energy to take the kicked atoms far away with every atom frozen, theirs and the slab's, as single points on the r²SCAN structure. The slab and the free atoms are each neutral, and each the lowest that a few starting spins led to. The other methods start from r²SCAN's electronic states, and only rVV10 has long-range dispersion. Nothing relaxes, so it's more than a desorption energy. It can't be measured."], "members": [{"member": "0°", "r²SCAN": 5.98, "r²SCAN+rVV10": 6.09, "PBEsol": 6.68, "RPBE": 5.53}, {"member": "25°", "r²SCAN": 5.98, "r²SCAN+rVV10": 6.09, "PBEsol": 6.68, "RPBE": 5.53}, {"member": "50°", "note": "Its own record lists doubts.", "r²SCAN": 5.98, "r²SCAN+rVV10": 6.09, "PBEsol": 6.68, "RPBE": 5.53}], "agreement": {"margin": 0.1, "all methods": {"on_each_member's_sign": {"agree": 3, "disagree": 0}, "on_each_pair's_order": {"agree": 0, "disagree": 0, "too_close_to_tell": 3}}, "r²SCAN+rVV10 against r²SCAN": {"on_each_member's_sign": {"agree": 3, "disagree": 0}, "on_each_pair's_order": {"agree": 0, "disagree": 0, "too_close_to_tell": 3}, "mean_difference": 0.11, "mean_absolute_difference_as_percent_of_the_mean_size": 1.8, "mean_absolute_difference_in_changes_between_members_as_percent_of_their_mean_size": null}, "PBEsol against r²SCAN": {"on_each_member's_sign": {"agree": 3, "disagree": 0}, "on_each_pair's_order": {"agree": 0, "disagree": 0, "too_close_to_tell": 3}, "mean_difference": 0.7, "mean_absolute_difference_as_percent_of_the_mean_size": 11.7, "mean_absolute_difference_in_changes_between_members_as_percent_of_their_mean_size": null}, "RPBE against r²SCAN": {"on_each_member's_sign": {"agree": 3, "disagree": 0}, "on_each_pair's_order": {"agree": 0, "disagree": 0, "too_close_to_tell": 3}, "mean_difference": -0.45, "mean_absolute_difference_as_percent_of_the_mean_size": 7.5, "mean_absolute_difference_in_changes_between_members_as_percent_of_their_mean_size": null}}}]}